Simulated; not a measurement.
{"material": "amorphous SiO₂/largely crystalline HfO₂ with an oxide layer of 75% P and 25% Al", "family": "dipole layers between amorphous silica and largely crystalline hafnia", "design": {"dopant": "P", "codopant": "Al", "share": 25}, "added_cations_1e14_per_cm2": {"Al": 1.81, "P": 5.44}, "method": "Learned potentials made this structure. NEP89 quenched the two films, and PET-MAD relaxed them, and then, with every mass set to 25 u, melted the middle of the stack at 5000 K, held it at 3200 K for 4.5 ps, cooled it to 1400 K in 9 ps and then to 100 K, and relaxed it. r²SCAN at 500 eV (PAW, Γ point, dipole correction) then relaxed it for up to 12 steps, towards 0.12 eV/Å. Atoms tagged 0 stayed where the potentials put them, and those tagged 2 moved as one body. The undoped stacks' and crystalline oxides' values were calculated beforehand in the DFT code, with the same PAW files. A threshold shift is the vacuum step of a blank, which is the same stack with a layer of HfO₂, less this stack's. In trials with P alone, no chain of bonds joined the silica to the hafnia in 3 of 16 cells. The shift of such a cell is that of two separate faces with the oxide between them, and not of a bonded gate stack.", "check_against_measurements": "This method missed its check: for six elements, differences between mean shifts were 0.32 V off, where 0.25 was allowed and predicting no change gives 0.44. That supports a large change's direction, and not its size. The other quantities are unchecked. Measured with Al alone, in other stacks: +40 mV for each 10¹⁴/cm² (Suarez-Segovia et al., IEEE Electron Device Letters), and +0.12 V for 0.56 nm of its oxide (Zheng et al., IEEE Transactions on Electron Devices, 2022). No measured shift was compared for P.", "limits": "There is no silicon channel, gate metal or fixed charge, and the layer was put at the interface by hand. The potentials have no explicit long-range electrostatics. PET-MAD's energies favour large dipoles more than r²SCAN's do, so it probably exaggerates differences between layers. The slab's free faces can set its gap. The melt's height is fixed by an assumed volume for each oxide, which the added thickness mostly repeats.", "note": "This is one small glass. Its step scatters from glass to glass by 0.6 to 1.2 V, depending on the layer, so only the mean of many is a prediction. A state's shares are as the DFT code divides it among the atoms, and another division would give other shares.", "zero_of_the_shifts": "The blank only adds HfO₂ to HfO₂, which should shift nothing, yet its vacuum step lies 0.26 ± 0.05 V from that of the stack with no layer, for an unknown cause. So the zero of these shifts is unsure by about that much, and those from the blank were mostly more negative than the measured ones.", "threshold_shift_of_all_cells_V": {"mean": -0.291, "standard_error": 0.093, "cells": 126, "mean_from_the_stack_with_no_layer": -0.027}, "r2SCAN": {"vacuum_step_hafnia_less_silica_eV": -1.298, "slab_gap_eV": 4.061, "highest_filled_state_shares": {"O": 0.95, "Si": 0.0, "Hf": 0.05, "P": 0.0, "Al": 0.0}, "lowest_empty_state_shares": {"O": 0.4, "Si": 0.0, "Hf": 0.6, "P": 0.01, "Al": 0.0}, "threshold_shift_V": -0.397, "largest_force_left_eV_per_angstrom": 0.105, "dopants": {"Al": {"effective_coordination_number": 4.36, "oxygen_bond_angstrom": 1.805, "share_of_its_oxygens_on_Si": 0.22, "share_of_its_oxygens_on_Hf": 0.33}, "P": {"effective_coordination_number": 3.9, "oxygen_bond_angstrom": 1.539, "share_of_its_oxygens_on_Si": 0.05, "share_of_its_oxygens_on_Hf": 0.64}}, "Si_O_Si_bridges": 48, "oxygens_on_one_Si": 1, "O_O_bonds": 0}, "structure_from_the_learned_potentials": {"cell_angstrom": [10.5, 10.5, 30.0], "elements": "O O O O O Si Si O O O O O O O Si O O Si O O O Si Si Si Si O O Si O O O Si O Si O O O O O O O Si O O O Si O Si O O Si Si O O Si O Si O O Si Si O O O Si O Si O O Si O Si O O O O Hf Hf O Hf Hf O O O O O O O O Hf O O Hf Hf O Hf O Hf Hf O O O Hf O Hf Hf O Hf O Hf O O O O Hf O Hf Hf O Hf O Hf O Hf O O O O O O O O O O O O O O O Hf Hf Hf O O O P O P O P O O O O P O Al O O O P O O P O O O O Al O", "tags": "00010000110000011110000101110100111110010010011010111110110100111001111021121221221111122221212221111121122211212212122211121112221211222121211211111111111111111111111111", "positions_angstrom": [[8.595, 2.858, 5.29], [7.49, 2.323, 7.6], [4.572, 2.184, 7.885], [4.502, 6.336, 12.036], [8.938, 7.068, 8.542], [7.246, 3.088, 6.191], [4.482, 1.883, 6.295], [7.182, 4.684, 6.474], [7.635, 3.116, 11.844], [4.661, 0.178, 9.572], [0.291, 10.341, 7.955], [3.583, 8.041, 5.838], [9.866, 8.601, 6.248], [5.073, 6.066, 6.402], [10.054, 2.414, 5.892], [9.94, 4.598, 11.625], [1.894, 5.577, 12.088], [4.577, 1.786, 9.469], [3.379, 2.226, 10.534], [5.875, 2.416, 5.611], [7.478, 7.368, 6.44], [3.532, 6.531, 6.442], [8.811, 2.454, 8.522], [4.507, 7.937, 11.835], [6.568, 6.095, 6.977], [8.721, 3.723, 9.481], [2.292, 9.785, 10.451], [3.378, 2.169, 12.195], [2.935, 6.519, 7.963], [3.418, 4.95, 10.041], [10.207, 0.818, 5.554], [3.209, 9.513, 6.426], [3.894, 3.903, 12.499], [10.053, 8.775, 11.748], [0.741, 9.566, 12.524], [3.081, 0.589, 12.561], [9.002, 1.147, 9.447], [2.65, 5.409, 5.629], [6.499, 6.269, 8.598], [5.937, 2.34, 10.146], [4.184, 0.282, 6.05], [2.167, 3.931, 6.17], [0.964, 5.691, 9.668], [8.343, 9.506, 8.067], [10.048, 2.59, 7.502], [7.654, 6.849, 9.601], [5.181, 2.037, 12.694], [9.527, 10.202, 8.964], [7.795, 5.725, 10.775], [0.786, 3.398, 5.466], [3.408, 5.219, 11.648], [2.289, 9.776, 12.088], [9.944, 9.366, 10.25], [4.337, 8.202, 10.227], [0.518, 5.766, 11.247], [2.064, 4.099, 7.804], [3.593, 9.471, 9.545], [8.036, 7.864, 18.211], [1.741, 9.798, 5.83], [8.481, 4.251, 10.983], [8.673, 8.107, 7.272], [3.147, 9.31, 8.028], [10.375, 7.197, 11.614], [5.863, 8.623, 12.406], [7.182, 9.226, 11.669], [3.262, 2.797, 5.765], [2.335, 5.307, 8.875], [7.292, 8.28, 10.315], [7.004, 0.37, 11.589], [6.49, 1.929, 11.621], [8.597, 8.994, 12.45], [0.245, 10.005, 6.364], [3.97, 2.643, 24.643], [10.357, 2.327, 20.681], [0.842, 0.549, 18.259], [1.529, 2.642, 24.704], [8.543, 0.92, 20.428], [2.678, 4.392, 24.278], [9.178, 7.892, 22.689], [10.079, 0.993, 16.764], [0.09, 6.141, 23.179], [9.219, 9.647, 24.64], [9.948, 5.228, 18.593], [1.534, 6.121, 17.195], [5.345, 6.121, 21.109], [4.915, 9.582, 21.047], [0.071, 9.529, 20.881], [9.218, 2.646, 24.642], [6.777, 2.644, 24.696], [2.677, 0.892, 24.277], [6.458, 0.894, 22.878], [4.096, 4.835, 16.962], [7.924, 4.393, 24.271], [9.595, 4.412, 20.451], [1.528, 9.64, 24.702], [0.091, 2.644, 23.173], [9.181, 0.9, 22.686], [6.502, 0.824, 17.9], [1.461, 9.571, 19.476], [5.232, 2.787, 21.094], [8.002, 5.875, 20.53], [1.122, 4.004, 15.152], [2.677, 7.89, 24.279], [3.595, 7.087, 16.048], [10.309, 4.773, 16.648], [5.339, 6.144, 23.169], [6.454, 4.394, 22.88], [7.925, 7.893, 24.271], [4.804, 5.244, 14.71], [1.374, 2.356, 19.247], [3.93, 0.894, 22.692], [5.474, 4.383, 18.887], [6.778, 6.144, 24.695], [3.971, 9.646, 24.649], [4.336, 7.725, 20.471], [3.929, 7.898, 22.692], [8.93, 7.805, 20.55], [7.927, 0.894, 24.269], [1.206, 0.893, 22.888], [0.093, 9.641, 23.173], [6.486, 9.663, 16.917], [6.422, 4.428, 20.646], [5.226, 7.908, 18.809], [5.34, 2.644, 23.17], [8.695, 0.942, 18.394], [3.201, 8.526, 12.587], [0.016, 6.316, 21.003], [1.204, 4.394, 22.892], [1.53, 6.141, 24.71], [3.973, 6.144, 24.646], [8.018, 9.477, 20.679], [6.778, 9.644, 24.697], [1.233, 4.281, 19.99], [2.324, 7.828, 20.18], [9.175, 4.4, 22.687], [3.926, 4.398, 22.689], [9.219, 6.143, 24.651], [4.615, 0.847, 18.454], [1.206, 7.888, 22.89], [4.578, 0.963, 20.405], [5.339, 9.645, 23.174], [1.309, 6.179, 19.334], [7.982, 3.172, 20.402], [6.455, 7.895, 22.88], [6.692, 2.65, 17.014], [7.554, 2.945, 15.778], [0.191, 2.899, 17.56], [2.062, 7.483, 16.487], [3.208, 3.237, 18.629], [1.866, 2.727, 14.65], [1.89, 2.63, 13.074], [3.369, 5.702, 19.21], [1.344, 7.832, 15.271], [6.626, 0.954, 19.923], [9.395, 8.004, 17.439], [9.548, 6.819, 16.517], [6.346, 8.068, 17.537], [5.954, 6.623, 16.489], [8.48, 4.171, 15.988], [2.192, 8.485, 17.632], [4.673, 5.971, 16.018], [9.636, 9.359, 16.791], [1.125, 1.537, 15.312], [4.016, 4.508, 18.507], [8.507, 1.73, 15.598], [10.335, 7.926, 18.776], [3.411, 2.787, 14.953], [2.459, 0.754, 20.146], [4.866, 3.505, 14.098], [6.571, 3.179, 14.626]]}, "structure_after_r2SCAN": {"cell_angstrom": [10.5, 10.5, 30.0], "elements": "O O O O O Si Si O O O O O O O Si O O Si O O O Si Si Si Si O O Si O O O Si O Si O O O O O O O Si O O O Si O Si O O Si Si O O Si O Si O O Si Si O O O Si O Si O O Si O Si O O O O Hf Hf O Hf Hf O O O O O O O O Hf O O Hf Hf O Hf O Hf Hf O O O Hf O Hf Hf O Hf O Hf O O O O Hf O Hf Hf O Hf O Hf O Hf O O O O O O O O O O O O O O O Hf Hf Hf O O O P O P O P O O O O P O Al O O O P O O P O O O O Al O", "tags": "00010000110000011110000101110100111110010010011010111110110100111001111021121221221111122221212221111121122211212212122211121112221211222121211211111111111111111111111111", "positions_angstrom": [[8.595, 2.858, 5.29], [7.49, 2.323, 7.6], [4.572, 2.184, 7.885], [4.613, 6.324, 11.95], [8.938, 7.068, 8.542], [7.246, 3.088, 6.191], [4.482, 1.883, 6.295], [7.182, 4.684, 6.474], [7.801, 3.064, 11.771], [4.816, 0.111, 9.487], [0.291, 10.341, 7.955], [3.583, 8.041, 5.838], [9.866, 8.601, 6.248], [5.073, 6.066, 6.402], [10.054, 2.414, 5.892], [10.031, 4.626, 11.649], [2.035, 5.498, 12.085], [4.735, 1.718, 9.412], [3.557, 2.166, 10.455], [5.875, 2.416, 5.611], [7.478, 7.368, 6.44], [3.532, 6.531, 6.442], [8.811, 2.454, 8.522], [4.598, 7.924, 11.791], [6.568, 6.095, 6.977], [8.82, 3.75, 9.451], [2.406, 9.81, 10.433], [3.626, 2.117, 12.091], [2.935, 6.519, 7.963], [3.463, 4.921, 9.982], [10.207, 0.818, 5.554], [3.209, 9.513, 6.426], [4.17, 3.864, 12.333], [10.173, 8.793, 11.752], [0.854, 9.639, 12.498], [3.317, 0.545, 12.514], [8.997, 1.148, 9.446], [2.65, 5.409, 5.629], [6.499, 6.269, 8.598], [6.128, 2.246, 10.049], [4.184, 0.282, 6.05], [2.167, 3.931, 6.17], [0.999, 5.706, 9.694], [8.343, 9.506, 8.067], [10.048, 2.59, 7.502], [7.675, 6.819, 9.594], [5.408, 1.982, 12.582], [9.527, 10.202, 8.964], [7.864, 5.702, 10.764], [0.786, 3.398, 5.466], [3.546, 5.177, 11.583], [2.421, 9.783, 12.068], [9.973, 9.376, 10.256], [4.426, 8.189, 10.187], [0.644, 5.771, 11.29], [2.064, 4.099, 7.804], [3.685, 9.46, 9.513], [8.572, 7.733, 17.869], [1.741, 9.798, 5.83], [8.602, 4.258, 10.958], [8.673, 8.107, 7.272], [3.147, 9.31, 8.028], [10.574, 7.231, 11.653], [5.944, 8.611, 12.402], [7.296, 9.163, 11.682], [3.262, 2.797, 5.765], [2.335, 5.307, 8.875], [7.352, 8.238, 10.325], [7.186, 0.302, 11.54], [6.704, 1.855, 11.514], [8.707, 8.917, 12.469], [0.245, 10.005, 6.364], [4.56, 2.45, 24.251], [10.942, 2.17, 20.336], [1.372, 0.429, 17.883], [2.119, 2.45, 24.312], [9.1, 0.739, 20.105], [3.268, 4.199, 23.886], [9.768, 7.699, 22.298], [10.537, 0.872, 16.457], [0.68, 5.948, 22.788], [9.809, 9.454, 24.248], [10.474, 5.167, 18.264], [2.072, 6.056, 16.854], [5.923, 5.942, 20.72], [5.473, 9.384, 20.655], [0.648, 9.394, 20.507], [9.808, 2.454, 24.25], [7.367, 2.451, 24.305], [3.267, 0.699, 23.885], [7.048, 0.702, 22.487], [4.642, 4.792, 16.602], [8.514, 4.201, 23.879], [10.16, 4.233, 20.084], [2.118, 9.448, 24.31], [0.681, 2.451, 22.782], [9.771, 0.707, 22.294], [7.057, 0.679, 17.554], [2.033, 9.463, 19.098], [5.811, 2.602, 20.704], [8.568, 5.682, 20.175], [1.535, 3.958, 14.931], [3.267, 7.698, 23.888], [4.129, 7.039, 15.682], [10.725, 4.699, 16.349], [5.93, 5.952, 22.778], [7.044, 4.202, 22.488], [8.515, 7.7, 23.88], [5.299, 5.19, 14.351], [1.924, 2.229, 18.852], [4.52, 0.702, 22.3], [6.003, 4.238, 18.516], [7.368, 5.952, 24.303], [4.561, 9.454, 24.257], [4.888, 7.532, 20.083], [4.519, 7.705, 22.301], [9.484, 7.615, 20.171], [8.517, 0.702, 23.877], [1.796, 0.7, 22.496], [0.683, 9.449, 22.781], [7.058, 9.541, 16.539], [6.985, 4.245, 20.256], [5.776, 7.743, 18.422], [5.93, 2.451, 22.779], [9.228, 0.78, 18.069], [3.283, 8.49, 12.534], [0.585, 6.156, 20.634], [1.794, 4.202, 22.5], [2.12, 5.949, 24.318], [4.563, 5.952, 24.254], [8.596, 9.289, 20.341], [7.368, 9.452, 24.306], [1.774, 4.141, 19.591], [2.88, 7.705, 19.794], [9.765, 4.207, 22.295], [4.516, 4.205, 22.298], [9.809, 5.95, 24.259], [5.176, 0.71, 18.083], [1.796, 7.695, 22.499], [5.15, 0.774, 20.034], [5.929, 9.452, 22.782], [1.862, 6.054, 18.976], [8.552, 2.984, 20.02], [7.046, 7.702, 22.489], [7.219, 2.571, 16.799], [7.994, 2.858, 15.51], [0.612, 2.795, 17.279], [2.588, 7.413, 16.139], [3.726, 3.128, 18.169], [2.251, 2.682, 14.445], [2.166, 2.62, 12.883], [3.914, 5.556, 18.879], [1.841, 7.756, 14.94], [7.188, 0.736, 19.579], [9.922, 7.899, 17.089], [10.06, 6.721, 16.151], [6.899, 7.956, 17.163], [6.508, 6.549, 16.087], [8.911, 4.096, 15.668], [2.753, 8.432, 17.261], [5.204, 5.926, 15.655], [10.141, 9.247, 16.433], [1.558, 1.466, 15.076], [4.556, 4.389, 18.124], [8.942, 1.647, 15.297], [10.883, 7.82, 18.397], [3.785, 2.738, 14.722], [3.028, 0.634, 19.752], [5.25, 3.437, 13.861], [6.939, 3.066, 14.423]]}, "run_times": ["melt and quench of 2 cells with the learned potential PET-MAD, 64 runs (170 atoms): 2,314 to 6,516 s each on 4 vCPUs (AMD EPYC, Intel Xeon).", "r²SCAN relaxation, 128 runs (170 atoms): 113 to 1,440 s each on 16 vCPUs (AMD EPYC, Intel Xeon).", "HSE06 single point, 3 runs (170 atoms): 576 to 967 s each on 16 vCPUs (AMD EPYC, Intel Xeon)."]}